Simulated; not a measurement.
{"formula": "LiBa2Ge3", "space_group": "Fddd", "property": "orbital make-up of the electronic states", "method": {"name": "r²SCAN, with Löwdin's projections of the states", "program": "our DFT code", "known_error": "In our tests on 61 crystals, our DFT code and VASP agreed within 0.05 eV on a centre and 1 point on a share nine times in ten, but another choice of orbitals often changes a share by 10 to 60% of itself, and typically moves a centre by 0.1 eV, or by 0.3 for an early metal's d and 0.7 for a metal's p."}, "notes": ["Our DFT code projects the states on free atoms' orbitals, made orthogonal by Löwdin's method, and our own script averages over energy, so counts and shares are approximate.", "A shell's centre is the mean energy of the middle 80% of its filled states, over all its element's atoms, and its marks are the means around their 10% and 90% points. Its count includes its share of the bonds, so a formally empty shell has one too.", "Energies are from the valence-band top, and states are counted down to −17 eV. A shell may have gaps between its marks, so its centre is a mean and needn't be a level. Weight in a distant band can pull a mark far out, and the centre too.", "The shares of the highest filled and the lowest empty state are means over any states that are degenerate with them. Those within 0.3 eV can differ, since a flatter band nearby can outweigh that state.", "The rest of the states lies in shells that aren't named, such as most elements' outer s, or in no orbital, as between the atoms. Most metals' empty p shells aren't projected on, so their neighbours' counts and shares take in part of that weight.", "The empty d shell of Ba is projected on for the shares, and not for the counts.", "The d shell of Ba is wide enough to take in part of the neighbours' states, so its weight in the filled states can be too high.", "These states are calculated without spin–orbit coupling, which would split Ba 5p."], "caution": "The crystal's structure or ground state is in some doubt; see the notes after the results.", "values": {"filled_shells": {"Ba 5p": {"electrons_per_atom": 6.0, "centre_eV": -13.83, "lower_mark_eV": -14.1, "upper_mark_eV": -13.2}, "Ge 4s": {"electrons_per_atom": 1.5, "centre_eV": -8.17, "lower_mark_eV": -10.2, "upper_mark_eV": -4.7}, "Ge 4p": {"electrons_per_atom": 3.5, "centre_eV": -2.14, "lower_mark_eV": -6.6, "upper_mark_eV": -0.7}}, "shares_within_0.3_eV_of_the_valence_band_top_percent": {"Ge 4p": 55, "Ba 5d": 39, "Ge 4s": 1, "the rest": 5}, "shares_within_0.3_eV_of_the_conduction_band_bottom_percent": {"Ba 5d": 50, "Ge 4p": 39, "Ge 4s": 2, "the rest": 9}, "shares_of_the_highest_filled_state_percent": {"Ge 4p": 49, "Ba 5d": 45, "Ge 4s": 1, "the rest": 4}, "shares_of_the_lowest_empty_state_percent": {"Ba 5d": 45, "Ge 4p": 43, "Ge 4s": 1, "the rest": 11}}, "structure": {"origin_choice": 2, "cell": {"a": 8.888, "b": 15.449, "c": 19.618}, "sites": [["Li", "16f", 0.125, 0.2928, 0.125], ["Ba", "16g", 0.125, 0.125, 0.0008], ["Ba", "16g", 0.125, 0.125, 0.5023], ["Ge", "16f", 0.125, 0.4622, 0.125], ["Ge", "32h", 0.119, 0.2938, 0.8791]], "relaxed_in": "r²SCAN", "starting_structure": "a calculated one from the Materials Project"}, "ground_state": {"method": "r²SCAN", "program": "our DFT code", "energy_above_hull_meV_per_atom": 0, "magnetic_order": "none"}, "notes_on_the_results": {"notes": ["The highest energy at which Ba 5p holds most of the states is −13.39 eV, and the next band begins 2.80 eV above that.", "The remaining notes are on the crystal's structure and ground state.", "In r²SCAN, a gap as narrow as this crystal's is often half the real one, or less."]}, "run_times": {"this_property": ["Our DFT code, r²SCAN single point with density of states, 2 runs (24 atoms, 4×4×4 k-mesh, 8×8×8 k-mesh for the density of states): 91 s to 1.8 min each on 16 vCPUs (AMD EPYC).", "Of these, the runs added for the analysis of the shells (methods run: r²SCAN) used 24 vCPU-minutes.", "Of these, the runs added for the analysis of the band edges (methods run: r²SCAN) used 29 vCPU-minutes.", "A calculation may also rest on runs that weren't added for it."]}}